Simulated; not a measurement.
{"formula": "Mn2PtS6", "space_group": "C2/m", "property": "magnetocrystalline anisotropy and orbital moments", "method": {"name": "r²SCAN with spin–orbit coupling, in the projected form, by second variation", "program": "dft", "known_error": "On insulators with first-row d³ or high-spin d⁵ ions in our tests, it missed the measured anisotropy by up to 0.35 meV per magnetic atom. On eight of those in the DFT code, second variation missed by up to 0.13 meV, which was half of that crystal's measured value, and gave the wrong sign for one with a tiny anisotropy. r²SCAN has no unique form for spins that can tilt. On 60 random magnets with small cells, in the DFT code but with older PAW data and coarser k-meshes, the spin–orbit part in its multicollinear form, which we trust less, differed from the projected form's by a median of 21%, and had the other sign for 6. In the projected form, second variation came within 10% of self-consistent runs for 56 of the 58 of those that had both."}, "notes": ["These values belong to the calculated collinear order, which may well not be the real one, and another order would have others.", "With so heavy an element, second variation can be a third off a self-consistent result.", "The anisotropy is for 0 K, and includes the dipolar energy. We haven't tested the orbital moments against measurements.", "An element's sites are numbered as they come in the structure.", "The remaining notes are on the crystal's structure and ground state.", "Without a U, the gap in r²SCAN+rVV10 of a compound with moments on an open d shell can be several times too narrow.", "r²SCAN+rVV10 can choose the wrong magnetic order, or give one to a crystal that really has none."], "caution": "Some of these results are doubtful; see the notes after them.", "values": {"anisotropy_constant_MJ_per_m3": 0.13, "anisotropy_energy_meV_per_magnetic_atom": 0.069, "easy_axis": "b", "hard_axis": "[−0.26 0 1]", "direction_is_clear_of_the_known_error": false, "orbital_moments_μB": {"spins along b": {"Mn": 0.001}, "spins along [0.64 0 1]": {"Mn": 0.007}}}, "structure": {"cell": {"a": 15.04, "b": 3.42, "c": 6.907, "beta": 104.62}, "sites": [["Mn", "4i", 0.3313, 0, 0.6645], ["Pt", "2a", 0, 0, 0], ["S", "4i", 0.1639, 0, 0.0993], ["S", "4i", 0.1709, 0, 0.5698], ["S", "4i", 0.4925, 0, 0.7578]], "relaxed_in": "r²SCAN+rVV10", "starting_structure": "a calculated one from the Alexandria database"}, "ground_state": {"method": "r²SCAN+rVV10", "program": "dft", "energy_above_hull_meV_per_atom": 20, "magnetic_order": "antiferromagnetic"}, "notes_on_the_results": {"notes": ["In the calculated order, spins are parallel out to 5.89 Å, and opposed in all of the Mn–Mn pairs at 5.95 Å and in all at 6.01 Å. The real crystal's pattern can be another.", "Spin–orbit coupling is added to the collinear state by second variation. In r²SCAN the spin moments within atomic spheres are Mn ±3.01, S1 ±0.09, S2 ±0.10, S3 ±0.07 μB. Without spin–orbit coupling, and on a rough k-mesh, the gap is about 0.8 eV.", "The easiest direction comes out as b. Spins along [0.64 0 1] cost 0.069 meV per magnetic atom more, and along [−0.26 0 1], the hardest, 0.167. The barrier between the first two is K = 0.128 MJ/m³, to within about 0.001 from the k-points and their smearing. In our tests on insulators semilocal functionals have missed by as much as this K, so which direction is easiest is in some doubt.", "In meV per magnetic atom, the energy along [0.64 0 1] less that along b is made of +0.0371 from spin–orbit coupling in second variation and +0.0317 from the dipolar fields between the atoms (without a sample's shape). Half the change in each element's spin–orbit energy is Mn +0.0294, Pt +0.0192, S −0.0158. That splits what two elements cause together equally between them, and would add up to the first part if second order were exact.", "Orbital moments are means over a site's atoms, projected on orthogonalised (Löwdin) atomic orbitals, in second variation, and positive where parallel to the atom's spin.", "The dipolar part is summed over the spin density of the run without spin–orbit coupling. It leaves out each atom's field on itself, taking an atom to be all the points that lie nearest to it. With touching spheres as the atoms, it would be +0.0314 meV per magnetic atom, in place of +0.0317.", "In its projected form, r²SCAN sees the spin density only along the direction that is being tested, so a tilt of the spins away from that direction has no exchange field.", "The finest k-mesh has 432 points, with a smearing of 0.05 eV. The directions are compared by their free energies at that smearing. The PAW data and the cutoff, of 627 eV, are the defaults of the DFT code."]}, "run_times": {"this_property": ["r²SCAN single point (18 atoms, 54 k-points, spin-polarised): 93 s on 4 vCPUs (Intel Xeon).", "NumPy and SciPy, dipolar sum over the spin density: 44 s on 4 vCPUs (Intel Xeon).", "r²SCAN single point with force-theorem magnetic anisotropy, continued from the converged state, 2 runs (18 atoms, 54 k-points, spin-polarised): 5.1 min and 14 min (432-point k-mesh for the non-self-consistent bands) on 4 vCPUs (Intel Xeon).", "Together these used 87 vCPU-minutes."]}}